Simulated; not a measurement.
{"formula": "Sr3MgNb2O9", "space_group": "P-3m1", "property": "spin–orbit splittings at the band edges", "method": {"name": "r²SCAN with spin–orbit coupling", "program": "dft", "known_error": "In our tests on 11 semiconductors with no atom heavier than tellurium, r²SCAN's split-off energies were typically 5% under the measured ones (in Carrier and Wei, arXiv:cond-mat/0403409), while its gaps are usually too narrow, and its spin splittings have had only one test against measurement (Sakano et al., arXiv:1205.3005)."}, "notes": ["The bands, and so the gap, were made self-consistent with spin–orbit coupling, with no atom moved.", "The crystal has an inversion, which with time reversal keeps every level twofold, so no band's spins are split.", "The remaining notes are on the crystal's structure and ground state.", "In a wide-gap oxide of Ti, V, Nb, Ta, Mo or W, the gap in r²SCAN is typically 0 to 15% below the measured edge of absorption, by our tests."], "caution": "Some of these results are doubtful; see the notes after them.", "values": {"r²SCAN_gap_without_the_coupling_eV": 3.28, "r²SCAN_gap_with_the_coupling_eV": 3.26, "valence_top_at": "A", "conduction_bottom_at": "Γ", "valence_spin_splitting_meV": 0, "valence_spin_splitting_coefficient_α_eV_Å": 0, "conduction_spin_splitting_meV": 0, "conduction_spin_splitting_coefficient_α_eV_Å": 0}, "structure": {"cell": {"a": 5.66, "c": 6.948}, "sites": [["Sr", "1a", 0, 0, 0], ["Sr", "2d", "1/3", "2/3", 0.3323], ["Mg", "1b", 0, 0, 0.5], ["Nb", "2d", "1/3", "2/3", 0.8189], ["O", "3e", 0.5, 0, 0], ["O", "6i", 0.169, 0.831, 0.6717]], "relaxed_in": "r²SCAN", "starting_structure": "a calculated one, made by putting other elements into a structure from the Materials Project or the Crystallography Open Database and relaxing it with the learned potential PET-OMat"}, "ground_state": {"method": "r²SCAN", "program": "dft", "energy_above_hull_meV_per_atom": 11, "magnetic_order": "none"}, "notes_on_the_results": {"notes": ["Without the coupling, the valence edge at A has three levels within 1.0 meV. With it, the second pair of levels there lies under 1 meV lower than the first, and the third 19 meV lower. The closest fit to one threefold level has a split-off energy of 18 meV. That doesn't count as a value, since unrelated levels can fit so small an energy by chance.", "Without the coupling, the conduction edge at Γ has three levels within 155 meV. With it, the second pair of levels there lies 141 meV higher than the first, and the third 208 meV higher. The closest fit to one threefold level has a split-off energy of 91 meV, with the reverse of the coupling's sign in p orbitals. That doesn't count as a value, since unrelated levels can fit an energy so far under their spread by chance.", "The remaining notes are on the crystal's structure and ground state.", "The crystal lies 11 meV per atom above another structure of this formula, one from our own calculations in space group P-3c1."]}, "run_times": {"this_property": ["r²SCAN+SOC single point with band energies (15 atoms, 4×4×4 k-mesh, with a search for the band edges over many further k-points): 6 s on 16 vCPUs (AMD EPYC)."]}}